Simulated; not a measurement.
{"formula": "Y3Co7Cu2", "space_group": "R-3m", "property": "plasma frequency and Fermi velocity", "method": {"name": "r²SCAN", "program": "The DFT code and BoltzTraP2 26.3.1", "known_error": "In our tests on 28 metals, its plasma frequencies missed the measured ones by 13% in the median and were mostly too high, most of all in the magnets Fe and FeSn, at 1.7 and 2.6 times the measured."}, "notes": ["BoltzTraP2 interpolated the bands from 968 irreducible k-points. The sums over the Fermi surface are at 300 K, without spin–orbit coupling. The plasma frequency is Drude's, unscreened. All electrons are taken to have one mean free path λ, which isn't calculated. Correlations that make electrons heavier are left out.", "These are the figures of the magnetic order that is given, and can change much with that order.", "The remaining notes are on the crystal's structure and ground state.", "r²SCAN puts the magnetic metals Cr, Fe and Co too low in energy beside many of their compounds, so one that has been made can seem unstable, most of all where that element is among its competing phases.", "r²SCAN can give a metal moments that are too large, or that the real one lacks, and can choose the wrong order."], "values": {"plasma_frequency_eV": 3.41, "rms_fermi_velocity_1e5_m_per_s": 3.82, "resistivity_times_mean_free_path_1e-16_ohm_m2": 18.0, "lowest_plasma_frequency_eV": 3.35, "highest_plasma_frequency_eV": 3.53, "resistivity_times_mean_free_path_along_best_axis_1e-16_ohm_m2": 17.0, "resistivity_times_mean_free_path_along_worst_axis_1e-16_ohm_m2": 20.5, "spin_polarisation_of_current_percent": 49}, "structure": {"cell": {"a": 4.901, "c": 25.665}, "sites": [["Y", "3a", 0, 0, 0], ["Y", "6c", 0, 0, 0.1382], ["Co", "3b", 0, 0, 0.5], ["Co", "18h", 0.1682, 0.8318, 0.2528], ["Cu", "6c", 0, 0, 0.3324]], "relaxed_in": "r²SCAN", "starting_structure": "a calculated one from the Alexandria database"}, "ground_state": {"method": "r²SCAN", "program": "dft", "energy_above_hull_meV_per_atom": 38, "magnetic_order": "ferromagnetic"}, "notes_on_the_results": {"notes": ["The plasma frequency is 3.35 eV in the ab plane and 3.53 along c, with a root mean square of 3.41.", "The resistivity times λ is 17.0 × 10⁻¹⁶ Ω m² in the ab plane and 20.5 along c, with a harmonic mean of 18.0.", "The mean plasma frequency is 2.95 eV for the majority spin and 1.72 eV for the minority spin, which add in squares. In these sums the two spins have 0.19 and 0.26 states per eV and atom, with root-mean-square velocities of 5.09 and 2.52 × 10⁵ m/s. With one relaxation time, the current's spin polarisation is 49%, in favour of the majority spin."]}, "run_times": {"this_property": ["r²SCAN single point with band energies, 10 runs (12 atoms, 512 k-points, spin-polarised): from 19 s (bands at 58 k-points) to 52 s (bands at 320 k-points) on 16 vCPUs, summing to 6.0 min.", "BoltzTraP2, band interpolation and Boltzmann transport, 4 runs (12 atoms, 16 bands): from 7 s (396 irreducible k-points) to 14 s (968 irreducible k-points) on 4 vCPUs (AMD EPYC), summing to 39 s.", "Together these used 99 vCPU-minutes."]}}